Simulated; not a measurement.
{"material": "IrSi on 6H-SiC(000-1)", "family": "contacts to silicon carbide", "design": {"semiconductor": "6H-SiC", "face": "(000-1)", "contact": "IrSi"}, "name": "IrSi on 6H-SiC(000-1)", "semiconductor": "6H-SiC", "semiconductor_face": "(000-1)", "contact": "IrSi", "contact_structure": "MnP type", "contact_space_group": "Pnma", "spin": "none, so any magnetic order is left out", "terminating_element": null, "segregated_element": null, "method": "Periodic cells of alternating semiconductor and contact, each with two interfaces and its own orientation of the contact, which takes the strain. The learned potential PET-MAD chose each cell's endings and arrangement. Our DFT code then relaxed all but the semiconductor's middle in r²SCAN (PAW, 480 eV). A barrier joins r²SCAN's Fermi level to the bulk's HSE06 band edges through the electrostatic potential in that middle, with spin–orbit coupling in the valence edge. It is the named face's, and the interface energy is the mean of that face's and the opposite one's. The interface energy is against the bulk semiconductor and the strained contact, whose strain energy is the learned potential's, at the chemical potentials given, which are in the middle of any range that is left free, and against the pure element for any added atoms. That with no reservoir has each cell at the potentials that favour it least, of those that the two crystals allow. A relaxation has settled once its forces are under 0.12 eV/Å and the next step promises under 0.03 eV, or once they are under 0.35 eV/Å and two steps have gained under 0.03 eV.", "check_against_measurements": {"summary": "This method failed its comparison with measurements on such contacts. Against 8 published barriers of cleanly laid or reacted contacts on bare 6H-SiC, it was 0.39 eV off (root mean square), and 0.18 eV too high on average. Seven more, on oxygen-covered 3C-SiC, were 0.71 eV too low. Over all 15, the difference between two contacts was 0.51 eV off, which is worse than the 0.41 eV of predicting none, and had the right sign in only 12 of 23 pairs that differ by 0.2 eV or more. Most compounds, and interface energies, are unchecked. The calculated gaps are 0.11 to 0.14 eV under the measured ones in Hara's thesis (Kyoto University). So these values are this method's, and aren't known to be a real contact's.", "properties": {}}, "notes": ["with one cell, the barrier is that of the arrangement found, and another search could give a different one", "on this polar face the barrier is rough, as the potential's slope in the semiconductor's middle is followed in a straight line to the face", "every interface is clean and at 0 K; the search lets the outer 3 to 4 Å of each crystal mix, which for a reactive metal can take up most or all of the contact, as that may be only 11 Å thick", "the search is short and can miss the lowest arrangement, and the barriers have no image lowering or band bending", "the k-mesh is shifted to leave out the zone's centre, so states at a band's very edge aren't sampled; a negative barrier means that the Fermi level lies in the band, and its size is rough", "VASP supplied the band edges' small steps from the k-mesh to the true extrema, and the spin–orbit shift", "the search could add or remove outer atoms, so the element that meets the contact needn't be the one that usually ends this face"], "caution": "Some of these results are doubtful; see the notes after them.", "electron_barrier_eV": 1.91, "hole_barrier_eV": 1.0, "hse06_band_gap_eV": 2.91, "interface_energy_J_per_m2": 1.57, "interface_energy_with_no_reservoir_J_per_m2": 1.57, "values_are": "means over the cells", "cells_without_a_result": 0, "barrier_standard_error_eV": 0.27, "barrier_standard_error_is": "from the 0.27 eV by which such a contact's cells usually scatter", "chemical_potentials_against_the_elements_eV": {"Si": -0.36, "C": -0.36, "Ir": -1.11}, "cells": [{"contact_face": "(010)", "contact_strains_percent": [-1.8, -3.8], "area_angstrom2": 32.8, "formula": "C36Ir18Si54", "electron_barrier_eV": 1.91, "hole_barrier_eV": 1.0, "interface_energy_J_per_m2": 1.57, "rough_electron_barrier_at_the_opposite_face_eV": 1.77, "k_mesh": [6, 4, 1], "largest_force_eV_per_angstrom": 0.074, "relaxation_settled": true, "thickest_mixed_layer_angstrom": 0.0, "contact_atoms": 36, "contact_atoms_over_3.6_angstrom_from_the_semiconductors": 28, "structure_from_the_learned_potential": {"lattice_angstrom": [[4.615, 2.664, 0.0], [-3.077, 5.329, 0.0], [-0.003, 1.751, 38.536]], "species": ["Si", "Si", "Ir", "Ir", "Ir", "Ir", "Si", "Si", "Si", "Si", "Si", "Si", "C", "C", "C", "C", "Si", "Si", "Si", "Si", "C", "C", "C", "C", "Si", "Si", "Si", "Si", "C", "C", "C", "C", "Si", "Si", "Si", "Si", "C", "C", "C", "C", "Si", "Si", "Si", "Si", "C", "C", "C", "C", "Si", "Si", "Si", "Si", "C", "C", "C", "C", "Si", "Si", "Si", "Si", "C", "C", "C", "C", "Si", "Si", "Si", "Si", "C", "C", "C", "C", "Si", "Si", "Si", "Si", "C", "C", "C", "C", "Si", "Si", "Ir", "Ir", "Ir", "Ir", "Si", "Si", "Si", "Ir", "Si", "Ir", "Ir", "Si", "Si", "Ir", "Si", "Ir", "Si", "Ir", "Ir", "Si", "Si", "Ir", "Si", "Ir", "Si", "Ir"], "cartesian_positions_angstrom": [[-0.678, 5.376, -14.363], [2.776, 4.725, -14.362], [2.118, 2.376, -14.321], [0.036, 0.652, -14.323], [1.015, 4.59, -12.821], [-1.675, 3.917, -12.821], [0.151, 2.335, -12.636], [0.554, 6.959, -12.635], [1.48, 4.481, -10.452], [-1.536, 4.373, -10.452], [0.023, 1.792, -10.372], [0.023, 7.119, -10.371], [3.056, 3.586, -9.805], [-1.522, 6.186, -9.803], [1.536, 6.222, -9.718], [0.001, 3.552, -9.719], [3.07, 3.567, -7.895], [-1.531, 6.207, -7.895], [1.54, 6.218, -7.861], [0.0, 3.556, -7.862], [1.545, 2.66, -7.259], [-0.002, 0.01, -7.258], [3.076, 5.33, -7.235], [-0.001, 5.33, -7.236], [-1.537, 2.663, -5.349], [-0.001, 5.331, -5.35], [0.0, 0.006, -5.36], [1.543, 2.662, -5.36], [1.539, 6.221, -4.72], [1.538, 0.889, -4.718], [3.076, 3.552, -4.718], [0.004, 3.552, -4.72], [1.538, 6.217, -2.831], [1.538, 0.888, -2.831], [3.077, 3.553, -2.831], [0.0, 3.553, -2.831], [0.0, 7.105, -2.204], [0.0, 1.776, -2.204], [1.538, 4.441, -2.204], [-1.538, 4.441, -2.204], [0.0, 7.105, -0.317], [0.0, 1.776, -0.317], [1.538, 4.441, -0.317], [-1.538, 4.441, -0.317], [-1.538, 2.664, 0.307], [0.0, 5.329, 0.307], [0.0, 0.0, 0.307], [1.538, 2.664, 0.307], [-1.538, 2.664, 2.2], [0.0, 5.329, 2.2], [0.0, 0.0, 2.2], [1.538, 2.664, 2.2], [0.0, 7.105, 2.831], [0.0, 1.776, 2.831], [1.538, 4.441, 2.831], [-1.538, 4.441, 2.831], [0.002, 7.106, 4.724], [-0.002, 1.773, 4.723], [1.536, 4.437, 4.724], [-1.535, 4.439, 4.724], [1.542, 6.214, 5.341], [1.539, 0.889, 5.341], [3.073, 3.554, 5.352], [0.0, 3.545, 5.353], [1.542, 6.212, 7.234], [1.539, 0.889, 7.234], [3.071, 3.554, 7.254], [0.001, 3.541, 7.255], [-0.0, 5.323, 7.826], [-0.002, -0.003, 7.826], [1.543, 2.656, 7.891], [-1.54, 2.666, 7.892], [-0.004, 5.337, 9.718], [-3.067, 5.315, 9.718], [1.553, 2.64, 9.825], [-1.548, 2.682, 9.827], [-1.546, 6.17, 10.359], [1.496, 6.227, 10.361], [3.108, 3.558, 10.391], [0.025, 3.569, 10.391], [3.602, 3.372, 12.196], [0.112, 4.09, 12.195], [-1.688, 5.706, 12.451], [1.027, 6.335, 12.454], [0.009, 2.419, 13.869], [2.106, 4.117, 13.876], [-1.832, 3.827, 13.946], [2.4, 1.815, 13.95], [3.636, 3.492, 15.615], [0.889, 6.363, 15.559], [0.234, 4.052, 15.618], [-1.729, 5.567, 15.557], [0.074, 2.393, 17.319], [2.409, 1.75, 17.306], [-1.883, 3.86, 17.305], [2.121, 4.179, 17.323], [3.625, 3.488, 19.042], [0.835, 6.384, 19.025], [0.23, 4.039, 19.045], [-1.734, 5.503, 19.029], [0.082, 2.388, 20.76], [2.417, 1.733, 20.775], [-1.891, 3.868, 20.776], [2.124, 4.18, 20.764], [3.638, 3.49, 22.476], [0.875, 6.37, 22.53], [0.241, 4.043, 22.476], [-1.722, 5.538, 22.535]]}, "structure_relaxed_in_r2scan": {"lattice_angstrom": [[4.615, 2.664, 0.0], [-3.077, 5.329, 0.0], [-0.031, 1.747, 38.412]], "species": ["Si", "Si", "Ir", "Ir", "Ir", "Ir", "Si", "Si", "Si", "Si", "Si", "Si", "C", "C", "C", "C", "Si", "Si", "Si", "Si", "C", "C", "C", "C", "Si", "Si", "Si", "Si", "C", "C", "C", "C", "Si", "Si", "Si", "Si", "C", "C", "C", "C", "Si", "Si", "Si", "Si", "C", "C", "C", "C", "Si", "Si", "Si", "Si", "C", "C", "C", "C", "Si", "Si", "Si", "Si", "C", "C", "C", "C", "Si", "Si", "Si", "Si", "C", "C", "C", "C", "Si", "Si", "Si", "Si", "C", "C", "C", "C", "Si", "Si", "Ir", "Ir", "Ir", "Ir", "Si", "Si", "Si", "Ir", "Si", "Ir", "Ir", "Si", "Si", "Ir", "Si", "Ir", "Si", "Ir", "Ir", "Si", "Si", "Ir", "Si", "Ir", "Si", "Ir"], "cartesian_positions_angstrom": [[-0.644, 5.393, -14.377], [2.808, 4.743, -14.377], [2.097, 2.405, -14.314], [0.052, 0.617, -14.314], [1.051, 4.579, -12.822], [-1.664, 3.953, -12.822], [0.15, 2.336, -12.641], [0.558, 6.959, -12.64], [1.472, 4.482, -10.436], [-1.537, 4.364, -10.436], [0.019, 1.791, -10.37], [0.021, 7.116, -10.37], [3.05, 3.585, -9.818], [-1.525, 6.18, -9.817], [1.532, 6.221, -9.714], [-0.0, 3.548, -9.714], [3.064, 3.566, -7.895], [-1.533, 6.201, -7.895], [1.538, 6.218, -7.855], [-0.001, 3.553, -7.855], [1.545, 2.655, -7.259], [-0.006, 0.012, -7.259], [3.075, 5.329, -7.234], [-0.001, 5.329, -7.234], [-1.539, 2.663, -5.348], [-0.003, 5.33, -5.348], [-0.002, 0.006, -5.359], [1.542, 2.661, -5.359], [1.537, 6.221, -4.72], [1.536, 0.888, -4.718], [3.075, 3.551, -4.718], [0.002, 3.55, -4.72], [1.538, 6.217, -2.831], [1.538, 0.888, -2.831], [3.077, 3.553, -2.831], [0.0, 3.553, -2.831], [0.0, 7.105, -2.204], [0.0, 1.776, -2.204], [1.538, 4.441, -2.204], [-1.538, 4.441, -2.204], [0.0, 7.105, -0.317], [0.0, 1.776, -0.317], [1.538, 4.441, -0.317], [-1.538, 4.441, -0.317], [-1.538, 2.664, 0.307], [0.0, 5.329, 0.307], [0.0, 0.0, 0.307], [1.538, 2.664, 0.307], [-1.538, 2.664, 2.2], [0.0, 5.329, 2.2], [0.0, 0.0, 2.2], [1.538, 2.664, 2.2], [0.0, 7.105, 2.831], [0.0, 1.776, 2.831], [1.538, 4.441, 2.831], [-1.538, 4.441, 2.831], [0.005, 7.108, 4.723], [0.001, 1.775, 4.722], [1.539, 4.44, 4.722], [-1.533, 4.442, 4.723], [1.547, 6.217, 5.344], [1.544, 0.894, 5.344], [3.075, 3.557, 5.356], [0.004, 3.547, 5.356], [1.55, 6.219, 7.232], [1.547, 0.894, 7.232], [3.078, 3.56, 7.254], [0.009, 3.547, 7.254], [0.011, 5.328, 7.831], [0.007, 0.006, 7.83], [1.551, 2.661, 7.901], [-1.532, 2.674, 7.901], [0.013, 5.341, 9.713], [-3.057, 5.329, 9.712], [1.566, 2.649, 9.829], [-1.536, 2.691, 9.829], [-1.529, 6.168, 10.358], [1.503, 6.244, 10.358], [3.121, 3.567, 10.408], [0.038, 3.578, 10.408], [3.573, 3.398, 12.217], [0.119, 4.053, 12.217], [-1.678, 5.716, 12.44], [1.04, 6.338, 12.441], [-0.012, 2.354, 13.883], [2.038, 4.132, 13.883], [-1.838, 3.82, 13.982], [2.394, 1.817, 13.983], [3.629, 3.47, 15.635], [0.881, 6.36, 15.557], [0.21, 4.062, 15.635], [-1.738, 5.567, 15.556], [0.08, 2.376, 17.284], [2.409, 1.766, 17.301], [-1.874, 3.857, 17.301], [2.105, 4.199, 17.284], [3.613, 3.478, 19.006], [0.838, 6.365, 18.991], [0.21, 4.043, 19.006], [-1.754, 5.525, 18.992], [0.082, 2.37, 20.724], [2.415, 1.768, 20.695], [-1.87, 3.859, 20.695], [2.101, 4.203, 20.725], [3.639, 3.464, 22.372], [0.88, 6.365, 22.424], [0.212, 4.071, 22.372], [-1.732, 5.56, 22.424]]}}], "notes_on_the_results": {"notes": ["the learned potential has this contact's own cell up to 5% from r²SCAN's, so its choice of cells, and the strain energy that the interface energy rests on, are less sure"]}, "run_times": ["structure search with the learned potential PET-MAD, 2 runs (108 to 114 atoms): 678 to 809 s each on 16 vCPUs (AMD EPYC).", "r²SCAN relaxation in our DFT code (108 atoms): 89 s on 16 vCPUs (Intel Xeon).", "r²SCAN single point in our DFT code (108 atoms): 362 s on 16 vCPUs (Intel Xeon)."]}